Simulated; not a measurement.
{"formula": "Co3Al2Si3", "space_group": "P-1", "property": "surface energy and work function", "of": {"face": "(1 0 -1)", "termination": "CoAl, with Si at 0.50 Å beneath it as cut"}, "method": {"name": "r²SCAN on a slab", "program": "dft", "known_error": "In our r²SCAN tests on four faces of Fe and Ni, work functions were 0.25 to 1.0 eV too low, and Fe's mean surface energy matched measurement; other magnets' are untested."}, "notes": ["The slab was started in the crystal's magnetic order, and no other was tried at the face.", "The surface stress is rough: in our test on one face of a metal, it went from 0.8 to 1.9 N/m with the mesh and the thickness.", "The moments are sizes, for each element's outermost atoms, however deep those lie. Each is within a sphere whose radius is about 0.4 of its atom's shortest bond, so a change in that bond at the face changes the value by that alone.", "The cut breaks 13.6 Co–Al (2.39 to 2.98 Å), 13.6 Co–Si (2.39 to 2.48 Å), 9.1 Al–Si (2.43 to 2.75 Å), 2.3 Al–Al (2.61 Å), 2.3 Co–Co (2.71 Å) and 2.3 Si–Si (2.39 Å) bonds per nm², besides 4.5 Al–Si (2.89 Å) contacts, for the two new faces together.", "The slab is bare and stoichiometric. A learned potential (PET-OMat) chose its cut and starting positions, from which r²SCAN relaxed it. A reconstruction may have been missed, and no other thickness was tried.", "The remaining notes are on the crystal's structure and ground state.", "r²SCAN puts the magnetic metals Cr, Fe and Co too low in energy beside many of their compounds, so one that has been made can seem unstable, most of all where that element is among its competing phases."], "caution": "The crystal's structure or ground state is in some doubt; see the notes after the results.", "structure": {"cell": {"a": 4.662, "b": 6.259, "c": 7.346, "alpha": 97.48, "beta": 108.44, "gamma": 103.81}, "sites": [["Co", "2i", 0.0152, 0.2998, 0.4148], ["Co", "2i", 0.1374, 0.3191, 0.0622], ["Co", "2i", 0.3838, 0.0071, 0.2219], ["Al", "2i", 0.0904, 0.65, 0.2767], ["Al", "2i", 0.3956, 0.675, 0.0083], ["Si", "2i", 0.1497, 0.9884, 0.8709], ["Si", "2i", 0.2701, 0.0468, 0.5127], ["Si", "2i", 0.4569, 0.5903, 0.6474]], "relaxed_in": "r²SCAN", "starting_structure": "a guess, made by putting other elements into another crystal's structure, and relaxing or resizing it with learned potentials", "slab": {"atoms": 48, "thickness_A": 13.1, "surface_cell": {"a": 6.26, "b": 7.35, "gamma": 106.4}}}, "values": {"surface_energy_J_per_m2": 1.34, "work_function_eV": 4.49, "tensile_surface_stress_averaged_over_directions_N_per_m": 2.3, "outer_atoms_move_out_from_slab_middle_A": {"Al": -0.11, "Co": -0.59}, "moment_within_spheres_of_topmost_atoms_μB": {"Co": 0.02}, "their_moment_within_spheres_in_the_crystal_μB": {"Co": 0.25}}, "ground_state": {"method": "r²SCAN", "program": "dft", "energy_above_hull_meV_per_atom": 113, "magnetic_order": "ferromagnetic", "kind_of_order_is_decided_in_this_method": false}, "notes_on_the_results": {"notes": ["The remaining notes are on the crystal's structure and ground state.", "The magnetic order is undecided, since the lowest states are too close to rank with confidence. DFT often gives a metal weak moments that the real one lacks, so this one's may not be real."]}, "run_times": {"this_property": ["The learned potential PET-OMat, first guess at the structure, which DFT may not use (16 atoms): 9 s on 4 vCPUs (AMD EPYC).", "The learned potential PET-OMat, screening and relaxations of candidate slabs, 3 runs (at most 96 atoms): from 63 s (1 face) to 6.0 min (15 faces) on 16 vCPUs (AMD EPYC), summing to 8.4 min.", "r²SCAN relaxation in a fixed cell, 5 runs (spin-polarised, cell with vacuum): from 72 s (32 atoms, 40 k-points, 7 steps) to 8.1 min (64 atoms, 30 k-points, 8 steps) on 16 vCPUs (AMD EPYC), summing to 18 min.", "r²SCAN single point, 8 runs (spin-polarised): from 64 s (16 atoms, 1,080 k-points) to 8.2 min (64 atoms, 56 k-points, cell with vacuum) on 16 vCPUs (AMD EPYC), summing to 24 min.", "Together these used 13 vCPU-hours.", "These runs were for 4 cuts of its faces together."]}}